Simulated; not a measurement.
{"formula": "DyPS4", "space_group": "I4_1/acd", "property": "point defect", "of": {"defect": "Cl on S's site", "site": ["S", "32g", 0.0878, 0.1134, 0.0033]}, "method": {"name": "HSE06 supercell at one k-point, with the atoms held where r²SCAN left them after a search in PBEsol, and corrected for its size", "program": "VASP 6.6.1, with our DFT code for the band gap and the permittivities, and pydefect 0.10.1 for the correction"}, "notes": ["Charges from +1 to −1 were calculated, in a supercell of 48 atoms whose images lie 10.7 Å apart. There, at one mean-value k-point, away from Γ, VASP relaxed twelve defect structures with PBEsol, and then, with r²SCAN, the best at each charge that the defect held. A relaxation stops, often at its first step in the second functional, once it is predicted to gain under 4 meV more in the first or 8 meV in the second, and that gain is counted. One that runs out of steps may have up to 50 meV left. The size correction (after Kumagai and Oba) uses a static permittivity of 10.3 to 11.7 by axis. Of two sites it is on the one that is lowest at a charge of +1, by 0.12 eV in PBEsol. Its other charges were started only there, and on another site its levels may differ.", "Only the nearest neighbours are listed, so longer bonds may be left out.", "The remaining notes are on the crystal's structure and ground state.", "Dy is calculated as trivalent, with its 4f electrons held in the core, so their moment and levels are left out. Its PAW file is pslibrary's, regenerated with an added f projector that was set by agreement with VASP.", "The gap in r²SCAN is usually too narrow, but the 4f levels that are left out, above all Pr's and Tb's, can really lie inside a wide gap, and make the real one narrower still."], "caution": "Some of these results are doubtful; see the notes after them.", "values": {"host_band_gap_eV": 3.21, "stable_charges": [1, -1], "transition_levels": [{"charges": "+1/-1", "above_valence_band_eV": 1.84, "below_conduction_band_eV": 1.37}]}, "structure": {"origin_choice": 2, "cell": {"a": 10.723, "c": 19.05}, "sites": [["Dy", "8a", 0, 0.25, 0.375], ["Dy", "8b", 0, 0.25, 0.125], ["P", "16e", 0.0376, 0, 0.25], ["S", "32g", 0.0661, 0.0042, 0.8394], ["S", "32g", 0.0878, 0.1134, 0.0033]], "relaxed_in": "r²SCAN", "starting_structure": "a measured one from the Crystallography Open Database"}, "ground_state": {"method": "r²SCAN", "program": "our DFT code", "energy_above_hull_meV_per_atom": 0, "magnetic_order_without_4f_moments": "none"}, "notes_on_the_results": {"notes": ["VASP then ran HSE06 on three of the defect's structures and on the perfect cell, with the atoms held. Those are the states that were stable in r²SCAN or might become so, and the hybrid hasn't tested any other charge. The valence-band top is the perfect cell's highest level, moved by r²SCAN's step from its k-point to the true top, and the gap of 3.2 eV is HSE06's by our DFT code. The 4f electrons of Dy are held in the core, so any band edge, level or trapping that they would bring is left out.", "As the Fermi level rises through the gap, the defect's charge goes from +1 to −1. (+1/−1) lies 1.84 eV above the valence-band top and 1.37 eV below the conduction-band bottom. It takes more than one electron at once (negative U), and there the charge 0 lies 0.10 eV higher.", "Counting from the valence-band top, the study from r²SCAN's energies, in the same gap, has (+1/−1) at 1.82 eV.", "At a charge of +1, it has 1 P at 2.11 Å and 1 Dy at 3.08 Å, where S had 1 P at 2.04 Å and 1 Dy at 2.90 Å, and lies 0.4 Å off the site. At a charge of −1, it has 2 Dy at 2.67 to 2.71 Å, 1 P at 2.79 Å and 2 S at 2.96 to 3.17 Å, where S had 1 P at 2.04 Å, 1 Dy at 2.90 Å and 1 S at 3.08 Å, and lies 0.8 Å off the site, and one P atom has moved 0.8 Å off its site.", "HSE06 often makes so wide a gap too narrow, by a few tenths of an eV or, in the widest, by over 2 eV, so levels may lie further from one edge or both than is given, and one just inside the true gap may be missed."], "on_the_method": {"known_error": "Twenty donors' levels were 0.13 eV from measured ones on average, but the eight deeper than 0.1 eV were 0.3 off and the worst 1.2."}}, "run_times": {"this_property": ["Our DFT code, r²SCAN single point (48 atoms, 16 k-points): 21 s on 4 vCPUs (Intel Xeon).", "Our DFT code, HSE06 single point with band energies (48 atoms, 2×2×2 k-mesh, bands at 2 k-points): 3.8 min on 32 vCPUs (AMD EPYC).", "Our DFT code, r²SCAN single point with band energies (48 atoms, 16 k-points, bands at 4 k-points): 16 s on 16 vCPUs (AMD EPYC).", "Our DFT code, r²SCAN DFPT Γ-point phonons, permittivity and Born charges with their ground state (48 atoms, 16 k-points, 16-point k-mesh for the field's response in a reduced basis): 17 min on 32 vCPUs (AMD EPYC).", "pydefect, finite-size charge corrections, 12 runs: 2 to 4 s each on 4 vCPUs, summing to 29 s.", "Its runs, timed or not, include those on the perfect crystal, and the semilocal search for the defect's structures."]}}